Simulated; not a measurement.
{"formula": "Mg2ZnSeS2", "space_group": "Cmc2_1", "property": "point defect", "of": {"defect": "Al on Mg's site"}, "method": {"name": "DD-RSH-CAM supercell at one k-point, with the atoms held where r²SCAN left them after a search in PBEsol, and corrected for its size", "program": "VASP 6.6.1, with our DFT code for the band gap and the permittivities, and pydefect 0.10.1 for the correction", "known_error": "Seventeen donors' levels were 0.19 eV from measured ones on average, but the six deeper than 0.1 eV were 0.4 off and the worst 1.7."}, "notes": ["Charges from +1 to −1 were calculated, in a supercell of 48 atoms whose images lie 9.6 Å apart. There, at one mean-value k-point, away from Γ, VASP relaxed twelve defect structures with PBEsol, and then, with r²SCAN, the best at each charge that the defect held. A relaxation stops, often at its first step in the second functional, once it is predicted to gain under 4 meV more in the first or 8 meV in the second, and that gain is counted. One that runs out of steps may have up to 50 meV left. The size correction (after Kumagai and Oba) uses a static permittivity of 7.0 to 7.6 by axis.", "VASP then ran DD-RSH-CAM on four of the defect's structures and on the perfect cell, with the atoms held. Those are the states that were stable in r²SCAN or might become so, and the hybrid hasn't tested any other charge. The valence-band top is the perfect cell's highest level, moved by r²SCAN's step from its k-point to the true top, and the gap of 4.7 eV is DD-RSH-CAM's by our DFT code. DD-RSH-CAM's share of exact exchange falls from 100% at short range to 22% at long range, which is the inverse of the crystal's electronic permittivity, and is half way between at 0.4 Å.", "Only the nearest neighbours are listed, so longer bonds may be left out.", "The remaining notes are on the crystal's structure and ground state.", "The gap in r²SCAN is typically 20 to 30% too narrow, by our tests."], "caution": "Some of these results are doubtful; see the notes after them.", "values": {"host_band_gap_eV": 4.69, "stable_charges": [1, -1], "further_charges_may_be_stable": true, "transition_levels": [{"charges": "+1/-1", "above_valence_band_eV": 4.44, "below_conduction_band_eV": 0.26}]}, "structure": {"cell": {"a": 11.991, "b": 6.971, "c": 6.532}, "sites": [["Mg", "8b", 0.1706, 0.1625, 0], ["Zn", "4a", 0, 0.3251, 0.4845], ["Se", "4a", 0, 0.3421, 0.8607], ["S", "8b", 0.163, 0.1692, 0.3759]], "relaxed_in": "r²SCAN", "starting_structure": "a calculated one from the Alexandria database"}, "ground_state": {"method": "r²SCAN", "program": "our DFT code", "energy_above_hull_meV_per_atom": 36, "magnetic_order": "none"}, "notes_on_the_results": {"notes": ["As the Fermi level rises through the gap, the defect's charge goes from +1 to −1. (+1/−1) lies 4.44 eV above the valence-band top and 0.26 eV below the conduction-band bottom. It takes more than one electron at once (negative U), and there the charge 0 lies 0.19 eV higher by a hydrogen-like estimate.", "Counting from the valence-band top, the study from r²SCAN's energies, in HSE06's gap of 3.8 eV, has (+1/0) at 3.68 eV. That puts (+1/0) 0.13 eV below HSE06's conduction-band bottom. That study's energy at a charge of 0 isn't plain r²SCAN's, whose self-interaction tends to spread a carrier. The trapped electron's energy is taken from its orbital, as calculated in the same structure without that carrier. Not all of that study's levels are settled.", "At a charge of +1, it has 3 S at 2.30 Å and 1 Se at 2.41 Å, where Mg had 3 S at 2.45 Å and 1 Se at 2.57 Å. At a charge of −1, it has 3 S at 2.41 to 2.53 Å and 1 Mg at 2.77 Å, where Mg had 3 S at 2.45 Å and 1 Se at 2.57 Å (of which 1 Se is now 3.82 Å away), and lies 1.4 Å off the site.", "No starting structure put a second electron into the first one's distortion, so a state with two may lie lower than any here, which would deepen its level or add one.", "A charge of 0 came out stable in r²SCAN, and here its energy is only an estimate, so the level that skips it may be false."]}, "run_times": {"this_property": ["Our DFT code, r²SCAN DFPT permittivity and Born charges with their ground state (12 atoms, 36 k-points, further k-points of its own for the field's response): 16 s on 16 vCPUs (AMD EPYC).", "Our DFT code, RPA@r²SCAN dielectric matrix at one q-point with its ground state (12 atoms, 4 k-points, 1,139 empty bands, 150 eV screening cutoff): 36 s on 16 vCPUs (AMD EPYC).", "Our DFT code, DD-RSH-CAM single point (12 atoms, 3×3×3 k-mesh): 35 s on 16 vCPUs (AMD EPYC).", "Our DFT code, r²SCAN single point (12 atoms, 36 k-points): 14 s on 4 vCPUs (Intel Xeon Platinum 8259CL).", "Our DFT code, HSE06 single point (12 atoms, 3×3×3 k-mesh): 29 s on 16 vCPUs (AMD EPYC).", "Our DFT code, r²SCAN single point with band energies (12 atoms, 105 k-points, bands at 4 k-points): 11 s on 4 vCPUs (Intel Xeon 6975P-C).", "Our DFT code, r²SCAN DFPT Γ-point phonons, permittivity and Born charges with their ground state (12 atoms, 36 k-points, further k-points of its own for the field's response): 39 s on 16 vCPUs (AMD EPYC).", "pydefect, finite-size charge corrections, 20 runs: 2 to 3 s each on 4 vCPUs, summing to 47 s.", "Its runs, timed or not, include those on the perfect crystal, and the semilocal search for the defect's structures."]}}